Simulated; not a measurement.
{"molecule": "Co(CF3)(CO)4", "what": "The cross section and rate for the ionisation of tetracarbonyl(trifluoromethyl)cobalt by electrons, with its polarisability, in the gas", "formula": "C5CoF3O4", "ligands": {"CF3": "trifluoromethyl", "CO": "carbonyl"}, "about": "Each species is calculated as one molecule in vacuum, in its lowest form found. Molecules are chosen to fill series, and some have never been made.", "series": ["The ions of Co(CO)4X, in the gas"], "method": {"structure": "The lowest form found of the neutral, a singlet, from starts that the learned potential OrbMol-v2 proposed. It was relaxed in ωB97X-D3(BJ), in PySCF.", "cross_section": "The binary-encounter-Bethe (BEB) model of Kim and Rudd (Phys. Rev. A 50, 3954), a formula with no fitted constant, on the binding and kinetic energies of Hartree–Fock orbitals from PySCF 2.15.1. Those are in def2-TZVP. The level with the largest share (95%) of the orbital that ωB97X-D3(BJ)'s ion lacks is moved to ωB97M-V's vertical ionisation energy, as is any that lies above that, and the others keep Hartree–Fock's energies, which are often too deep. The rates depend strongly on those levels, so they're rougher than the peak. It's the total over all the ions that a collision gives, but leaves out excitation followed by autoionisation. Orbitals of like energies are listed together. Atoms beyond Ne have that basis uncontracted, and SBKJC core potentials, after Huo and Kim (Chem. Phys. Lett. 319, 576). Ionisation from those cores is left out.", "on_G₀W₀'s_levels": "The same sum, on ωB97X-D3(BJ)'s orbitals in that basis, with their binding energies from PySCF's G₀W₀ (density-fitted, by analytic continuation), and with no level moved. Each estimates a band of the photoelectron spectrum, without spin–orbit coupling, though beyond about 20 eV a real band often breaks up into satellites. Levels that DFT puts deeper than 40 eV only keep DFT's energies, and are marked so. A level's make-up is Löwdin's, in the free atoms' orbitals.", "dipole_and_polarisability": "ωB97M-V without its VV10 term, in PySCF, with all electrons in x2c-TZVPPall and diffuse functions. The polarisability is the electronic part alone, from the dipole in small static fields."}, "checks_against_measurements": ["On 1 measured peak cross section of a transition metal's compound, BEB on Hartree–Fock's levels is off by 0.30 Å² (2.0%), but that is too few to judge. BEB on G₀W₀'s levels is off by 9.7%.", "The rates, and the cross sections away from the peak, aren't checked.", "On 23 measured first photoelectron bands of transition metals' compounds (mostly closed shells), G₀W₀ is off by a mean of 0.25 eV (2.6%) and at most 0.7 eV, which passes the limit of 5% that was set beforehand. Their deeper levels aren't checked.", "On 16 measured polarisabilities (of hydrides, halides, three metallocenes and OsO4), ωB97M-V is off by a mean of 0.31 Å³ (3.6%), which passes the limit of 6% that was set beforehand, as do its trends. It had no case like this one, so this counts as unchecked."], "doubts": ["Some of these results are doubtful; see the notes after them."], "vertical_ionisation_energy_eV": {"ωB97M-V": 8.81, "PBE0-D3(BJ)": 8.94, "r²SCAN-D4": 9.23, "B2GP-PLYP-D3(BJ)": 10.06}, "Hartree–Fock_orbitals_[binding_eV,kinetic_eV,electrons]": [[11.5, 147.2, 4, "moved to the ionisation energy"], [11.8, 72.3, 2], [15.1, 188.6, 4], [16.8, 91.2, 6], [17.5, 58.6, 2], [18.0, 56.2, 4], [18.1, 63.4, 8], [18.3, 76.1, 4], [18.5, 67.3, 4], [19.2, 57.5, 4], [20.0, 55.8, 2], [21.0, 74.8, 4], [21.1, 62.8, 2], [22.7, 70.4, 6], [23.8, 62.0, 2], [25.1, 75.0, 2], [42.1, 78.1, 8], [43.2, 105.5, 4], [45.6, 92.0, 2], [81.5, 114.9, 6], [124.7, 60.6, 2], [310.6, 436.2, 10], [563.1, 794.4, 8], [715.5, 1013.3, 6]], "BEB_cross_section_Å²": {"10 eV": 0.132, "12 eV": 0.374, "15 eV": 0.847, "20 eV": 2.29, "30 eV": 7.3, "50 eV": 13.1, "70 eV": 15.6, "100 eV": 16.8, "200 eV": 15.5, "500 eV": 10.4, "1000 eV": 6.64}, "its_peak": {"eV": 114, "Å²": 16.9}, "BEB_rate_coefficient_for_Maxwellian_electrons_m³_per_s": {"kT = 2 eV": {"value": 2e-16, "with_the_methods'_highest_and_lowest_ionisation_energies": [1.1e-16, 2e-16]}, "kT = 3 eV": {"value": 1.5e-15, "with_the_methods'_highest_and_lowest_ionisation_energies": [1e-15, 1.5e-15]}, "kT = 5 eV": {"value": 1.1e-14, "with_the_methods'_highest_and_lowest_ionisation_energies": [9e-15, 1.1e-14]}, "kT = 10 eV": {"value": 7.2e-14, "with_the_methods'_highest_and_lowest_ionisation_energies": [6.7e-14, 7.2e-14]}}, "on_G₀W₀'s_levels": {"G₀W₀_levels_[binding_eV,kinetic_eV,electrons,make-up]": [[9.0, 146.8, 4, "60% Co 3d"], [10.4, 182.4, 4, "84% Co 3d"], [11.2, 89.7, 2, "38% F 2p, 22% C 2p"], [14.5, 96.0, 2, "100% F 2p"], [14.9, 92.9, 4, "92% F 2p"], [15.6, 70.5, 4, "27% C 2s, 26% O 2p"], [15.7, 72.5, 2, "34% O 2p, 23% C 2s"], [16.1, 84.5, 4, "96% F 2p"], [16.2, 67.1, 2, "39% O 2p, 22% C 2p"], [16.6, 57.4, 10, "63% O 2p, 28% C 2p"], [17.3, 55.0, 6, "52% O 2p, 32% C 2p"], [18.6, 65.3, 2, "33% F 2p, 30% O 2p"], [19.2, 76.4, 4, "66% F 2p"], [19.7, 70.8, 6, "48% O 2p"], [20.5, 55.8, 2, "27% C 2s, 21% O 2p"], [22.6, 79.2, 2, "51% F 2p, 22% C 2s"], [35.7, 79.2, 8, "57% O 2s"], [37.2, 105.9, 4, "83% F 2s"], [39.8, 90.2, 2, "70% F 2s"], [70.0, 114.6, 6, "99% Co 3p", "DFT's"], [108.1, 60.3, 2, "95% Co 3s", "DFT's"], [284.3, 435.5, 10, "99% C 1s", "DFT's"], [526.1, 793.7, 8, "100% O 1s", "DFT's"], [674.3, 1012.8, 6, "100% F 1s", "DFT's"]], "BEB_cross_section_Å²": {"10 eV": 0.11, "12 eV": 0.482, "15 eV": 1.16, "20 eV": 3.86, "30 eV": 10.0, "50 eV": 16.5, "70 eV": 19.1, "100 eV": 20.2, "200 eV": 18.3, "500 eV": 12.1, "1000 eV": 7.69}, "its_peak": {"eV": 107, "Å²": 20.2}, "BEB_rate_coefficient_for_Maxwellian_electrons_m³_per_s": {"kT = 2 eV": 2.5e-16, "kT = 3 eV": 2.1e-15, "kT = 5 eV": 1.5e-14, "kT = 10 eV": 9.8e-14}, "agreement": "Its first level, at 8.96 eV, is 2% above ωB97M-V's vertical ionisation energy without its spin–orbit shift. Its peak is 20% above that on Hartree–Fock's levels, and its rate at kT = 3 eV is 43% above theirs."}, "in_ωB97M-V": {"dipole_moment_D": 3.53, "mean_polarisability_Å³": 14.9}, "atoms_in_ωB97X-D3(BJ)_Å": "Co 0.000 0.000 0.000; F -0.283 -1.974 1.962; C -0.901 -0.839 1.532; F -0.972 -0.027 2.622; F -2.185 -1.203 1.263; C -1.326 1.259 0.051; O -2.155 2.032 0.091; C 1.456 0.173 1.093; O 2.352 0.276 1.781; C -0.281 -1.575 -0.886; O -0.459 -2.558 -1.425; C 0.838 0.782 -1.423; O 1.358 1.269 -2.305", "notes_on_the_results": {"doubts": ["The double hybrid lies 0.83 eV outside the other functionals' range for the vertical ionisation energy. Either side may be wrong, as where one determinant describes a species badly."]}, "run_times": ["ωB97X-D3(BJ) relaxations of a neutral species, with its vibrations, and its single points in four functionals and with spin–orbit coupling, and its ions at that structure, its Hartree–Fock orbitals and its dipole in small fields, in PySCF (13 atoms): 1,182 s on 16 vCPUs (AMD EPYC).", "ωB97X-D3(BJ) single points of a neutral and its cation, with the neutral's Hartree–Fock orbitals and G0W0 levels, in PySCF (13 atoms): 380 s on 16 vCPUs (Intel Xeon)."]}